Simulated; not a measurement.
{"formula": "ScAu3", "space_group": "Pmmn", "property": "core-level shift in X-ray photoemission", "of": {"line": "Au 4f", "reference": "gold, in space group 225"}, "method": {"name": "r²SCAN without spin–orbit coupling, with a core electron lifted to the Fermi level on one atom in a supercell of 32 atoms, and the valence electrons relaxed (ΔSCF). Our own script subtracts the reference crystal's result", "program": "VASP 6.6.1", "known_error": "In our tests on 43 lines of metals it missed the measured shifts by 0.3 eV on average, and Pd's and Pt's in intermetallics were about 0.6 too high."}, "notes": ["The sites of Au are numbered as the structure lists them, and a value without a site is the mean over its atoms.", "A positive shift is a higher binding energy than the reference's. The initial-state part is from the level's depth in the ground state, and the screening part is positive where the hole is screened less well than in the reference. Satellites, vibrations and surfaces are left out.", "The level's depth is from the crystal's own cell, and the screening part from two runs of the supercell with the same settings, with the hole and without. There the hole's atom is a species of its own, and the others may have softer PAW files.", "The reference was calculated at its measured structure."], "caution": "The crystal's structure or ground state is in some doubt; see the notes after the results.", "structure": {"origin_choice": 2, "cell": {"a": 4.861, "b": 5.894, "c": 5.01}, "sites": [["Sc", "2a", 0.25, 0.25, 0.1549], ["Au", "2b", 0.25, 0.75, 0.1563], ["Au", "4e", 0.25, 0.5022, 0.6618]], "relaxed_in": "r²SCAN", "starting_structure": "a calculated one from the Materials Cloud three-dimensional crystals database, as copied in the data set Massive Atomic Diversity"}, "values": {"binding_energy_from_the_fermi_level_eV": 84.43, "binding_energy_shift_eV": 0.43, "initial_state_part_eV": 0.41, "screening_part_eV": 0.02, "binding_energy_from_the_fermi_level_by_site_eV": {"Au1": 84.48, "Au2": 84.41}, "binding_energy_shift_by_site_eV": {"Au1": 0.48, "Au2": 0.41}, "initial_state_part_by_site_eV": {"Au1": 0.46, "Au2": 0.38}, "screening_part_by_site_eV": {"Au1": 0.02, "Au2": 0.03}, "counted_from": "the Fermi level", "reference_counted_from": "the Fermi level"}, "ground_state": {"method": "r²SCAN", "program": "our DFT code", "energy_above_hull_meV_per_atom": 10, "magnetic_order": "none"}, "notes_on_the_results": {"notes": ["The remaining notes are on the crystal's structure and ground state.", "Learned potentials relaxed some other structures of this formula and put them higher, and DFT didn't calculate them, so one may still be lower."]}, "run_times": {"this_property": ["VASP, r²SCAN ground state with its core levels, 2 runs: 14 s (1 atom, 23×23×23 k-mesh) and 2.1 min (8 atoms, 588 k-points) on 16 vCPUs.", "VASP, r²SCAN ΔSCF core-level binding energy from a ground state and a core-hole run, 3 runs: from 2.1 min (27 atoms, 4×4×4 k-mesh) to 7.1 min (32 atoms, 45 k-points) on 16 vCPUs (AMD EPYC), summing to 15 min.", "Together these used 4.7 vCPU-hours.", "Its runs, timed or not, include those on its reference."]}}